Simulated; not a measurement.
{"formula": "AlTaO4", "space_group": "P2_1/c", "property": "electric field gradients and quadrupole couplings", "method": {"name": "r²SCAN", "program": "dft", "known_error": "In our tests on 74 crystals, 83 quadrupole couplings of various elements lay typically 10% from the measured ones, and within 25% four times in five, though small ones can be far off."}, "notes": ["The gradients are for atoms at rest. Vzz is the tensor's principal value of largest size. A coupling is the size of eQVzz/h, for the isotope's tabulated quadrupole moment Q (Stone, IAEA, INDC(NDS)-0833, 2021). A site's number counts its element's sites in the structure's order.", "Spin–orbit coupling is left out, which can move the gradients at and beside Ta. In our tests it moved some heavy elements' by next to nothing, and Bi's in Bi₂Se₃ by over half.", "The remaining notes are on the crystal's structure and ground state.", "The gap in r²SCAN is typically 20 to 30% too narrow, by our tests."], "caution": "Some of these results are doubtful; see the notes after them.", "values": {"sites": {"Al": {"Vzz_1e21_V_per_m2": 0.39, "asymmetry": 0.97, "Vzz_axis": "at 89° to its shortest bond (to O)", "isotope": "27Al", "quadrupole_coupling_size_MHz": 1.4, "highest_NQR_line_MHz": 0.371}, "Ta": {"Vzz_1e21_V_per_m2": -27.9, "asymmetry": 0.29, "isotope": "181Ta", "quadrupole_coupling_size_MHz": 2139, "highest_NQR_line_MHz": 454}, "O1": {"Vzz_1e21_V_per_m2": 4.09, "asymmetry": 0.75, "isotope": "17O", "quadrupole_coupling_size_MHz": 2.53, "highest_NQR_line_MHz": 0.697}, "O2": {"Vzz_1e21_V_per_m2": -2.91, "asymmetry": 0.67, "isotope": "17O", "quadrupole_coupling_size_MHz": 1.8, "highest_NQR_line_MHz": 0.503}}}, "structure": {"cell": {"a": 5.416, "b": 4.599, "c": 5.479, "beta": 114.49}, "sites": [["Al", "2a", 0, 0, 0], ["Ta", "2d", 0.5, 0, 0.5], ["O", "4e", 0.1497, 0.2009, 0.3477], ["O", "4e", 0.3404, 0.6884, 0.6437]], "relaxed_in": "r²SCAN", "starting_structure": "a calculated one from the Alexandria database"}, "ground_state": {"method": "r²SCAN", "program": "dft", "energy_above_hull_meV_per_atom": 64, "magnetic_order": "none"}, "notes_on_the_results": {"notes": ["By Löwdin's projections, Al's p orbital along the axis of Vzz holds 0.42 electrons, and the two across it 0.43 each on average. These counts move charge from anions to cations, so they compare only between sites with like neighbours, and to about 0.03 electron. In our tests an imbalance of under 0.2 electron followed the gradient poorly.", "Where the asymmetry is near 1, Vzz's sign and axis say little.", "The remaining notes are on the crystal's structure and ground state.", "The crystal lies 64 meV per atom above another structure of this formula, a measured one (COD 9004254) in space group Pbcn."]}, "run_times": {"this_property": ["r²SCAN single point with electric field gradients (12 atoms, 320 k-points): 13 s on 4 vCPUs (AMD EPYC).", "r²SCAN single point (12 atoms, 320 k-points): 15 s on 4 vCPUs (AMD EPYC).", "Together these used 1.9 vCPU-minutes."]}}